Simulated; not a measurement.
{"formula": "NpSn3", "space_group": "Pm-3m", "property": "Bader charges", "method": {"name": "r²SCAN, with Bader's analysis of the density", "program": "our DFT code", "known_error": "In our tests on over 100 crystals, our DFT code's and VASP's mean charges of an element differed by 0.01 e in the median, and by about 0.3 e at most, in perchlorates, where our DFT code's match a calculation with all the electrons."}, "notes": ["A Bader charge is not an oxidation state: in a salt it's usually smaller, and in an alloy it also counts how the atoms share the space.", "Our own script averages the atoms' charges, and gives any maximum of the density on a bond between two like atoms of a non-metal or metalloid to those atoms.", "Electrons between the atoms, as in an electride, count as an atom's unless the density has a maximum there.", "The values leave out spin–orbit coupling.", "The remaining notes are on the crystal's structure and ground state.", "r²SCAN puts grey tin, the reference for Sn, about 0.1 eV per atom too far below white tin, the metal (against the real difference in Mehl et al., arXiv:2010.07168). So a metal's formation energy can be about 0.1 eV too high for each Sn atom, as our fit to measured intermetallics also finds, with a wide scatter. That changes its energy above the hull only where elemental Sn is a competing phase.", "A partly filled 5f shell has several states in r²SCAN, and a calculation can end in one that is up to 0.1 eV per atom above the lowest, with another gap and another ranking of the magnetic orders. In our tests, r²SCAN's volumes for metals with moments on uranium, plutonium or americium ran from 6% too small to 15% too large.", "The ground state's moments on neptunium are the spins alone, without the orbital moments that spin–orbit coupling brings. The real moments on neptunium, and their order, may be quite different, and in many such metals they vanish.", "DFT can miss strong correlation in the 5f bands of neptunium, so the real states at the Fermi level may be quite different.", "r²SCAN can give a metal moments that are too large, or that the real one lacks, and can choose the wrong order."], "caution": "The crystal's structure or ground state is in some doubt; see the notes after the results.", "values": {"mean_charges_e": {"Np": 1.22, "Sn": -0.41}, "mean_basin_volumes_Å3": {"Np": 22.9, "Sn": 26.6}}, "structure": {"cell": {"a": 4.682}, "sites": [["Np", "1a", 0, 0, 0], ["Sn", "3c", 0, 0.5, 0.5]], "relaxed_in": "r²SCAN", "starting_structure": "a measured one from the Crystallography Open Database"}, "ground_state": {"method": "r²SCAN", "program": "our DFT code", "energy_above_hull_meV_per_atom": 1, "magnetic_order": "antiferromagnetic"}, "notes_on_the_results": {"notes": ["The remaining notes are on the crystal's structure and ground state.", "In its magnetic order, a distortion strains the crystal by up to 0.7%, which is averaged out in the structure that is given."]}, "run_times": {"this_property": ["Our DFT code, r²SCAN single point with Bader charges (8 atoms, 432 k-points, spin-polarised): 49 s on 4 vCPUs (AMD EPYC)."]}}